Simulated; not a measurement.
{"material": "amorphous In₅₁Ga₃₄Zn₁₅ oxide", "family": "amorphous oxide semiconductors", "design": {"base": "In", "second": "Zn", "second_percent": 15, "third": "Ga", "third_percent": 34, "fourth": null, "fourth_percent": 0}, "nominal_atomic_percent": {"Ga": 14.02, "In": 21.03, "O": 58.76, "Zn": 6.19}, "method": "One cell of this glass, which learned potentials quenched from the melt and DFT then relaxed. One cell's values scatter about the glass's. Springs kept the hot anions from pairing. So fast a quench leaves more disorder than a real glass has, and the composition may really crystallise or unmix. VASP then calculated the cells in r²SCAN+rVV10 at one k-point, without spin. A cell counts as relaxed if no force is over 0.15 eV/Å. A learned potential proposes how the ions follow a strain or a field, and directions in which it slides are pinned. That can leave one cell's modulus a fifth too high. The moduli are Voigt's averages, an upper bound. Neighbours are counted within 1.32 times the cation's usual distance to its three nearest anions, and their means are over the cations. The mean bond length averages each kind of bond's median. The formation energy is from the elements' crystals and molecules, whose runs had their own cutoff and k-meshes, with no correction. The electrons' responses are plain r²SCAN's. ε∞ is from our DFT code, by perturbation theory on a 3×3×3 mesh, with the cells as VASP had relaxed them. The ions' part of κ is VASP's, with Born charges from a finite field at one k-point. The spectrum is VASP's, of independent electrons on a 3×3×3 mesh, with the empty bands raised by HSE06's shift. Tauc's line is fitted where α is 30,000 to 200,000 per cm, and no gap is given where it ends well below the cells' lowest transitions. The index is at 633 nm, from our DFT code's ε∞, with that spectrum's dispersion.", "check_against_measurements": {"summary": "Against measurements on dense films and bulk glasses of oxides and oxynitrides, this method's mean error, and its root-mean-square error in a change, were: density 1% low and 5% (45 cases); Young's modulus 18% low and 21% (29 cases); index 1% high and 3% (34 cases); dielectric constant κ 3% low and 37% (76 cases); Tauc gap 13% low and 23% (31 cases, and 1 with no value). Over amorphous materials of all sorts, they were 1% high and 2% for 50 bond lengths, and 1% high and 13% for 53 coordination numbers. No formation energy or thermal conductivity was compared. Those cases had ε∞ from VASP's finite field at one k-point, so the index and κ with our DFT code's ε∞ haven't been compared with measurements.", "properties": {"density": {"bar": "met", "least_change_taken_as_resolved": "12%"}, "Young's modulus": {"bar": "missed, with an error in a change of 21% (23% among films), against a bar of 11% and 64% for predicting no change", "least_change_taken_as_resolved": "26%"}, "refractive index": {"bar": "missed, with an error in a change of 4.1% among films, against a bar of 3.5% and 19% for predicting no change", "least_change_taken_as_resolved": "7%"}, "dielectric constant κ": {"bar": "missed, with an error in a change of 37% (45% among films), against a bar of 15% and 90% for predicting no change", "least_change_taken_as_resolved": "57%"}, "mean bond length": {"bar": "missed, with an error in a change of 2.7% among films, against a bar of 2% and 22% for predicting no change", "least_change_taken_as_resolved": "4%"}, "mean coordination number": {"bar": "missed, with an error in a change of 13% (15% among films), against a bar of 10% and 69% for predicting no change", "least_change_taken_as_resolved": "17%"}}}, "atoms_in_the_cell": {"Ga": 14, "In": 20, "O": 57, "Zn": 6}, "density_g_per_cm3": 6.044, "youngs_modulus_gpa": 100.545, "mean_coordination": 4.85, "mean_bond_length_angstrom": 2.037, "formation_energy_ev_per_atom": -1.816, "static_dielectric_constant": 14.586, "refractive_index": 2.078, "bulk_modulus_gpa": 93.216, "shear_modulus_gpa": 38.079, "electronic_dielectric_constant": 4.099, "hse06_gap_between_levels_at_gamma_ev": 2.485, "failures": [], "structure_from_the_learned_potential": {"cubic_cell_side_angstrom": 10.819, "positions_angstrom": {"Ga": [[8.695, 6.67, 8.778], [9.04, 6.409, 3.421], [0.995, 4.853, 1.968], [9.171, 5.48, 0.735], [5.625, 1.436, 9.374], [10.324, 2.223, 1.695], [0.719, 6.721, 10.155], [2.413, 2.163, 2.542], [4.916, 3.982, 3.184], [0.698, 8.02, 4.336], [5.013, 9.781, 0.918], [0.176, 3.916, 9.487], [4.48, 3.589, 7.935], [5.45, 6.78, 4.79]], "In": [[7.744, 1.967, 3.555], [7.528, 0.925, 6.492], [10.506, 2.235, 5.446], [1.059, 10.019, 1.122], [3.683, 4.311, 10.783], [2.963, 7.106, 1.922], [6.813, 3.566, 0.924], [2.545, 5.126, 5.195], [6.048, 7.032, 1.63], [9.756, 0.763, 9.096], [6.703, 9.292, 8.886], [8.083, 8.134, 5.931], [5.741, 10.082, 4.392], [10.448, 5.784, 6.645], [2.276, 1.394, 10.028], [3.081, 8.885, 9.487], [7.367, 4.621, 5.956], [1.02, 10.42, 6.849], [5.448, 6.381, 8.075], [9.694, 10.201, 3.735]], "O": [[1.41, 8.299, 10.643], [6.648, 6.621, 6.381], [10.576, 4.153, 0.47], [1.782, 1.405, 5.966], [0.184, 1.121, 0.369], [1.816, 0.466, 2.691], [9.568, 8.033, 4.187], [5.042, 4.976, 1.5], [1.71, 8.488, 2.831], [2.983, 10.447, 0.091], [2.916, 2.62, 0.839], [7.885, 4.71, 10.438], [1.114, 6.683, 5.456], [7.779, 10.812, 4.293], [4.639, 7.214, 3.145], [6.699, 8.168, 4.338], [3.995, 6.549, 5.98], [5.846, 4.946, 4.426], [4.675, 10.379, 2.589], [10.389, 6.011, 2.222], [9.952, 1.461, 3.561], [3.475, 3.625, 6.393], [5.567, 10.579, 10.111], [7.834, 6.002, 2.059], [1.987, 5.711, 0.508], [4.072, 1.816, 8.423], [9.741, 2.799, 8.825], [0.517, 5.603, 8.716], [3.501, 2.947, 3.801], [8.596, 9.97, 9.647], [0.814, 3.159, 2.667], [2.381, 5.425, 3.123], [6.197, 4.172, 7.662], [8.521, 2.535, 1.66], [9.507, 7.63, 7.365], [0.674, 4.0, 6.051], [7.25, 1.601, 8.489], [7.023, 7.246, 9.241], [9.764, 0.672, 6.757], [3.817, 9.725, 5.211], [5.454, 2.978, 10.336], [8.722, 5.098, 7.744], [1.855, 3.24, 9.146], [0.966, 0.35, 8.773], [8.998, 5.519, 4.982], [6.754, 8.897, 1.098], [2.056, 8.811, 7.654], [4.719, 8.374, 8.267], [7.089, 9.724, 6.884], [8.269, 2.736, 5.476], [5.655, 1.203, 5.398], [4.277, 8.015, 0.491], [6.059, 2.662, 2.627], [0.546, 9.744, 4.951], [9.659, 6.889, 10.403], [4.013, 5.13, 8.931], [9.948, 9.621, 1.785]], "Zn": [[8.53, 9.348, 0.613], [3.814, 1.769, 5.483], [3.521, 8.37, 6.517], [7.899, 3.563, 8.775], [1.833, 2.859, 7.266], [2.913, 10.022, 3.586]]}}, "structure_relaxed_by_dft": {"cubic_cell_side_angstrom": 10.793, "positions_angstrom": {"Ga": [[8.661, 6.654, 8.758], [9.016, 6.39, 3.411], [0.995, 4.838, 1.955], [9.153, 5.471, 0.73], [5.614, 1.432, 9.353], [10.297, 2.213, 1.694], [0.717, 6.722, 10.122], [2.396, 2.156, 2.558], [4.893, 3.975, 3.173], [0.698, 7.987, 4.312], [4.999, 9.763, 0.932], [0.175, 3.912, 9.453], [4.47, 3.578, 7.92], [5.436, 6.767, 4.783]], "In": [[7.713, 1.963, 3.538], [7.519, 0.926, 6.472], [10.488, 2.228, 5.421], [1.06, 9.99, 1.123], [3.653, 4.311, 10.746], [2.955, 7.09, 1.908], [6.791, 3.589, 0.92], [2.541, 5.094, 5.175], [6.033, 7.016, 1.63], [9.733, 0.746, 9.073], [6.684, 9.272, 8.862], [8.065, 8.126, 5.913], [5.721, 10.057, 4.39], [10.432, 5.774, 6.626], [2.272, 1.397, 10.015], [3.085, 8.877, 9.466], [7.359, 4.606, 5.943], [1.025, 10.391, 6.831], [5.426, 6.374, 8.048], [9.672, 10.169, 3.724]], "O": [[1.412, 8.296, 10.617], [6.645, 6.608, 6.373], [10.555, 4.14, 0.47], [1.775, 1.401, 5.945], [0.188, 1.118, 0.358], [1.782, 0.463, 2.697], [9.541, 8.017, 4.185], [5.029, 4.975, 1.485], [1.708, 8.473, 2.808], [2.991, 10.432, 0.101], [2.889, 2.634, 0.854], [7.871, 4.708, 10.387], [1.131, 6.66, 5.44], [7.754, 10.783, 4.274], [4.619, 7.21, 3.139], [6.689, 8.15, 4.311], [3.986, 6.518, 5.978], [5.849, 4.935, 4.406], [4.64, 10.361, 2.604], [10.38, 6.026, 2.213], [9.913, 1.449, 3.543], [3.463, 3.618, 6.382], [5.562, 10.554, 10.098], [7.804, 5.957, 2.054], [1.982, 5.706, 0.493], [4.049, 1.789, 8.396], [9.732, 2.777, 8.781], [0.515, 5.602, 8.679], [3.48, 2.951, 3.816], [8.584, 9.927, 9.614], [0.793, 3.161, 2.699], [2.393, 5.407, 3.105], [6.191, 4.149, 7.642], [8.496, 2.567, 1.651], [9.485, 7.617, 7.343], [0.674, 3.984, 6.045], [7.251, 1.582, 8.481], [6.99, 7.228, 9.242], [9.745, 0.651, 6.729], [3.809, 9.713, 5.232], [5.424, 2.979, 10.315], [8.711, 5.08, 7.719], [1.874, 3.254, 9.144], [0.977, 0.368, 8.742], [8.997, 5.483, 4.967], [6.746, 8.874, 1.118], [2.033, 8.773, 7.655], [4.712, 8.373, 8.239], [7.069, 9.706, 6.861], [8.259, 2.727, 5.455], [5.647, 1.203, 5.397], [4.269, 7.994, 0.475], [6.028, 2.646, 2.607], [0.569, 9.719, 4.932], [9.631, 6.904, 10.385], [3.998, 5.135, 8.905], [9.928, 9.584, 1.776]], "Zn": [[8.533, 9.241, 0.59], [3.807, 1.763, 5.485], [3.498, 8.335, 6.51], [7.885, 3.545, 8.748], [1.83, 2.846, 7.265], [2.87, 10.005, 3.625]]}}, "run_times": ["r²SCAN response to a field in our DFT code, 4 runs (97 to 102 atoms): 28 to 30 s each on one H100."]}